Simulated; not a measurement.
{"formula": "FeCO3", "space_group": "R-3c", "property": "relaxed structure and ground state", "method": {"name": "r²SCANh", "program": "dft", "in_general": "The crystal is relaxed with density functional theory in a plane-wave PAW code, using r²SCANh, a hybrid of r²SCAN with a tenth of exact exchange, with spin. DFT starts from a learned potential's guess (PET-MAD or PET-OMat) where that lies near the starting structure, and from the starting structure too where the guess goes far. A few collinear magnetic orders are tried wherever a moment survives, and the relaxation keeps the starting symmetry unless such an order lowers it. All this is at 0 K, for perfectly ordered crystals, without zero-point energy, spin–orbit coupling, a Hubbard U or long-range dispersion forces. Here r²SCAN relaxes each crystal first and searches its magnetic orders. r²SCANh then relaxes it again on a coarser k-mesh, and its energy is corrected to the usual mesh by the change that r²SCAN shows between the two. That leaves an error of about 2 meV per atom in an insulator, and up to 20 in a metal. Where both functionals give a crystal no moments and a gap of over 0.15 eV, and r²SCAN shows that the coarser mesh displaces its structure, that is corrected in the same way."}, "values": {"volume_Å3_per_atom": 9.64, "density_g_per_cm3": 3.99, "formation_energy_eV_per_atom": -1.559, "band_gap_eV": 2.66, "least_direct_gap_eV": 2.69, "magnetic_order": "antiferromagnetic", "net_spin_moment_μB_per_formula_unit": 0.0, "largest_atomic_spin_moment_μB": 3.48}, "structure": {"cell": {"a": 4.675, "c": 15.28}, "sites": [["Fe", "6b", 0, 0, 0], ["C", "6a", 0, 0, 0.25], ["O", "18e", 0.2741, 0, 0.25]], "relaxed_in": "r²SCANh", "starting_structure": "a measured one from the Crystallography Open Database", "before_relaxation": {"space_group": "R-3c", "cell": {"a": 4.687, "c": 15.383}, "sites": [["Fe", "6b", 0, 0, 0], ["C", "6a", 0, 0, 0.25], ["O", "18e", 0.2743, 0, 0.25]]}}, "measured": ["Measured at an unlisted temperature: a = 4.687 Å and c = 15.383 Å (Elliot, Acta Crystallographica B, 2010; COD 2104746). The relaxed volume is 1.2% smaller. In the measured cell, the relaxed fractional coordinates put every atom within 0.01 Å of its measured place."], "notes_on_the_results": {"notes": ["Relaxed FeCO₃: space group R-3c, 10 atoms in the primitive cell, 9.64 Å³ per atom, 3.99 g/cm³", "Neighbours: Fe has 6 O at 2.13 Å [FeO₆ octahedron]. C has 3 O at 1.28 Å. O has 1 C at 1.28 Å and 2 Fe at 2.13 Å. The shortest Fe–Fe distance is 3.71 Å.", "Formation energy: −1.559 eV per atom, from ferromagnetic bcc Fe (space group Im-3m), graphite (space group P6_3/mmc) and O₂ molecules.", "Magnetism: antiferromagnetic, with no net moment. Spins are opposed in all of the Fe–Fe pairs at 3.71 Å and in none at 4.67 Å. The spins form alternating (001) layers, 2.5 Å apart. The moments within atomic spheres, whose radii are about 0.4 of each atom's shortest bond and so grow with it, are Fe ±3.48 μB. r²SCAN searched the magnetic orders from 11 collinear starts, and its best with opposed spins was then relaxed in r²SCANh, as were parallel spins. In r²SCANh it lies 7.7 meV per Fe below them. In r²SCAN itself, the best order with opposed spins lies 10.3 meV per Fe below parallel spins.", "This order strains the crystal by up to 1.4% and shifts atoms by up to 0.03 Å, which is averaged out in the structure above. Before that averaging, Fe has 6 O (2 at 2.09, 2 at 2.15 and 2 at 2.16 Å).", "r²SCAN had relaxed the crystal to 9.65 Å³ per atom.", "Band gap (r²SCANh): 2.66 eV, indirect, from Γ to the zone-boundary point k = (0, 0, 1.5). The least direct gap is 2.69 eV, at the zone-boundary point k = (0, 0, 1.5). On this structure r²SCAN's gap is 1.03 eV, and its least direct gap is 1.06 eV. Here k is in the reciprocal axes of the conventional cell."]}, "run_times": {"this_calculation": ["r²SCAN single point, 12 runs: from 3 s (10 atoms, 200 k-points, light settings) to 31 s (20 atoms, 32 k-points, spin-polarised) on 4 vCPUs (AMD EPYC), summing to 2.9 min.", "r²SCAN single point, 15 runs (spin-polarised): from 5 s (20 atoms, 100 k-points, light settings) to 91 s (20 atoms, 256 k-points) on 16 vCPUs, summing to 6.8 min.", "r²SCAN relaxation, 6 runs (spin-polarised): from 17 s (10 atoms, 432 k-points, 5 steps) to 3.9 min (20 atoms, 256 k-points, 8 steps) on 16 vCPUs (AMD EPYC), summing to 11 min.", "r²SCAN relaxation, with its SCF unconverged (20 atoms, 98 k-points, spin-polarised, 2 steps): 85 s on 16 vCPUs (AMD EPYC).", "r²SCANh single point, 4 runs (20 atoms, 32 k-points, spin-polarised): 2.5 to 4.2 min each on 16 vCPUs (AMD EPYC), summing to 13 min.", "PBEsol+U single point, 4 runs (20 atoms, 12 k-points, spin-polarised): 5 to 26 s each on 4 vCPUs (AMD EPYC), summing to 51 s.", "PBEsol+U search for the lowest filling of the orbitals, 2 runs (20 atoms, 12 k-points, spin-polarised, light settings): 23 to 61 s each on 4 vCPUs (AMD EPYC).", "r²SCANh relaxation, 2 runs (20 atoms, 32 k-points, spin-polarised, 6 steps): 12 to 15 min each on 16 vCPUs (AMD EPYC).", "r²SCAN single point with band energies, 3 runs (10 atoms, 400 k-points, spin-polarised): from 23 s (bands at 51 k-points) to 39 s (bands at 327 k-points) on 16 vCPUs (AMD EPYC), summing to 87 s.", "r²SCANh single point with band energies (10 atoms, 72 k-points, bands at 3 k-points, spin-polarised): 5.8 min on 16 vCPUs (AMD EPYC).", "Together these used 18 vCPU-hours."]}}